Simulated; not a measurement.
{"material": "Pnma YF₃(010) on I4₁/amd Mo₂N(001)", "what": "A dielectric film's permittivity, and the inverse capacitance of its ideal interface, calculated in r²SCAN+rVV10", "check_against_measurements": "The interface capacitance from this method failed its check against measurements, so it is only an ideal, abrupt interface's and shouldn't be taken for a real device's. On six measured capacitors it did worse than guessing, being about 60 m²/F too low for two of amorphous Al₂O₃, for which sapphire stood in, and from 7 too low to 9 too high for the others. The permittivities were far better than guessing, but also missed the bars that were set beforehand: the static one through a few crystals with soft modes, and the electronic one narrowly.", "cell": {"method": "Both lattices are from r²SCAN+rVV10 in VASP, and the electrode is strained to fit the film. This is the pair's smallest fit, whose faces needn't be those that would grow. The learned potential PET-MAD, with D3's dispersion, relaxed 32 placings and chose the endings and how the two lie. r²SCAN+rVV10 in our DFT code then relaxed the stack to 0.01 eV/Å, within any symmetry that it nearly had, and with the electrode's last 3 Å held where that potential left it. The DFT runs have no spin. It wasn't searched for unstable modes, and nothing tests whether the two would react.", "film": {"bulk_lattice_lengths_A": [6.37, 6.835, 4.34], "atoms": 128, "thickness_between_outer_atoms_A": 26.4, "plane_at_the_interface_before_relaxing": "4 F"}, "electrode": {"bulk_lattice_lengths_A": [4.255, 4.255, 7.913], "atoms": 54, "thickness_between_outer_atoms_A": 10.5, "plane_at_the_interface_before_relaxing": "6 Mo and 3 N", "strain_in_the_plane": "+2.0% and −0.2%"}, "shortest_distance_across": "2.24 Å, from the electrode's Mo to the film's F"}, "definitions": "The permittivity is along the film's normal. For a film of thickness t, 1/C per area is t/(ε ε₀) plus this one interface's inverse capacitance, and a capacitor's other interface adds its own. t counts from where the film would begin if all its atoms had the density of its middle, and each Å by which that plane is moved into the film adds 11.29/ε m²/F. A negative value only means that the film acts thinner than t. The added oxide thickness is the same quantity in Å of SiO₂. The electrode's imperfect screening is included. A small part of that, the Fermi level's rise within its bands, was worked out from its levels outside the program. Here t counts from 1.27 Å above the electrode's highest atom. Our DFT code's own output counts t from the input's dielectric_boundary, midway between the two sides, and lacks that small part, so it prints another value.", "with_relaxed_ions": {"method": "r²SCAN+rVV10, on 6×2 k-points with 0.15 eV of Gaussian smearing. A charged sheet over the film draws in 3×10¹² electrons per cm², and the values come from a straight line through the potential's change in the film. The ions relax in its field, at 0 K, with the film free along its normal and in shear but clamped in its plane. Constant forces cancel those that the first relaxation left.", "program": "Our DFT code (PAW, 500 eV)", "known_error": "The permittivity was a median of 4% from measurements at room temperature, on 39 crystals, but four of the five measured above 30 came out 18 to 110% too high. The inverse capacitance failed its check, and in trials on about 40 stacks a thicker film, a tighter relaxation or an electrode's finer k-mesh moved it by up to 0.8 m²/F, but for one that then fell into another structure.", "errors_from_the_lines_bend_and_any_leak_alone": {"permittivity": 0.006, "inverse_capacitance_m2_per_F": 0.01}, "static_permittivity": 8.95, "inverse_interface_capacitance_m2_per_F": -1.2, "added_oxide_thickness_A": -0.4}, "with_frozen_ions": {"method": "r²SCAN+rVV10, on 6×2 k-points with 0.15 eV of Gaussian smearing. A charged sheet over the film draws in 3×10¹² electrons per cm², and the values come from a straight line through the potential's change in the film. The ions are frozen.", "program": "Our DFT code (PAW, 500 eV)", "known_error": "The permittivity was 5% too high on average, against 36 measured crystals. This inverse capacitance wasn't compared with measurements. A k-mesh twice as fine moved it by up to 0.3 m²/F on ten electrodes. VASP repeated it within 0.5 on five of the six stacks that had a value in both codes.", "errors_from_the_lines_bend_and_any_leak_alone": {"permittivity": 0.0002, "inverse_capacitance_m2_per_F": 0.006}, "electronic_permittivity": 2.59, "inverse_interface_capacitance_m2_per_F": -1.0, "added_oxide_thickness_A": -0.4}, "bulk_crystal": {"method": "The dielectric response of the film's bulk crystal in r²SCAN+rVV10, along the film's normal, at 0 K and in a fixed cell", "program": "our DFT code", "known_error": "Against measurements, the electronic value was 5% too high on average (41 crystals). The static one was a median of 5% off (43), but up to 60% too high where a mode is soft, and over three times too high in rutile.", "pressure_at_this_lattice_GPa": 0.1, "static_permittivity": 8.93, "electronic_permittivity": 2.59}, "structure": {"about": "As relaxed above. The first 128 atoms are the film's.", "cell_in_the_plane_A": [[4.34, 0.0], [0.0, 12.739]], "symbols": "F F Y Y F F F F F F Y Y F F F F F F Y Y F F F F F F Y Y F F F F F F Y Y F F F F F F Y Y F F F F F F Y Y F F F F F F Y Y F F F F F F Y Y F F F F F F Y Y F F F F F F Y Y F F F F F F Y Y F F F F F F Y Y F F F F F F Y Y F F F F F F Y Y F F F F F F Y Y F F F F Mo N Mo Mo N Mo Mo N Mo Mo N Mo Mo N Mo Mo N Mo Mo N Mo Mo N Mo Mo N Mo Mo N Mo Mo N Mo Mo N Mo Mo N Mo Mo N Mo Mo N Mo Mo N Mo Mo N Mo Mo N Mo", "positions_A": "3.00 4.23 44.64; 3.97 1.04 44.64; 4.22 5.60 43.38; 2.75 2.41 43.38; 0.68 3.35 43.43; 1.95 0.16 43.43; 4.02 1.08 42.07; 2.96 4.27 42.07; 0.76 5.35 41.25; 1.88 2.17 41.25; 0.52 0.86 39.95; 2.12 4.04 39.95; 4.20 3.07 39.95; 2.78 6.26 39.95; 1.90 2.15 38.68; 0.74 5.34 38.68; 2.91 4.27 37.81; 4.07 1.08 37.81; 4.30 5.56 36.54; 2.68 2.38 36.54; 0.61 3.35 36.54; 2.03 0.16 36.54; 4.06 1.08 35.26; 2.91 4.27 35.26; 0.74 5.34 34.40; 1.89 2.15 34.40; 0.51 0.86 33.12; 2.13 4.04 33.12; 4.20 3.07 33.12; 2.78 6.26 33.12; 1.90 2.15 31.84; 0.74 5.34 31.84; 2.91 4.27 30.98; 4.07 1.08 30.98; 4.30 5.56 29.70; 2.68 2.38 29.70; 0.61 3.35 29.70; 2.03 0.16 29.70; 4.07 1.08 28.42; 2.92 4.27 28.42; 0.75 5.34 27.56; 1.90 2.15 27.56; 0.52 0.85 26.28; 2.14 4.04 26.29; 4.21 3.07 26.28; 2.78 6.26 26.28; 1.91 2.15 25.01; 0.75 5.33 25.01; 2.92 4.27 24.13; 4.07 1.08 24.15; 4.33 5.55 22.87; 2.71 2.38 22.88; 0.64 3.35 22.89; 2.05 0.17 22.86; 4.12 1.10 21.61; 3.00 4.27 21.54; 0.86 5.34 20.74; 1.96 2.18 20.75; 0.58 0.89 19.50; 2.28 4.02 19.38; 4.35 3.06 19.43; 2.77 6.29 19.25; 2.22 2.09 18.27; 0.71 5.15 18.28; 3.00 10.60 44.64; 3.97 7.41 44.64; 4.22 11.97 43.38; 2.75 8.78 43.38; 0.68 9.72 43.43; 1.95 6.53 43.43; 4.02 7.45 42.07; 2.96 10.64 42.07; 0.76 11.72 41.25; 1.88 8.54 41.25; 0.52 7.23 39.95; 2.12 10.41 39.95; 4.20 9.44 39.95; 2.78 12.63 39.95; 1.90 8.52 38.68; 0.74 11.71 38.68; 2.91 10.64 37.81; 4.07 7.45 37.81; 4.30 11.93 36.54; 2.68 8.75 36.54; 0.61 9.72 36.54; 2.03 6.53 36.54; 4.06 7.45 35.26; 2.91 10.64 35.26; 0.74 11.71 34.40; 1.89 8.52 34.40; 0.51 7.23 33.12; 2.13 10.41 33.12; 4.20 9.44 33.12; 2.78 12.63 33.12; 1.90 8.52 31.84; 0.74 11.71 31.84; 2.91 10.64 30.98; 4.07 7.45 30.98; 4.30 11.93 29.70; 2.68 8.75 29.70; 0.61 9.72 29.70; 2.03 6.53 29.70; 4.07 7.45 28.42; 2.91 10.63 28.42; 0.74 11.70 27.56; 1.90 8.52 27.56; 0.51 7.23 26.28; 2.13 10.41 26.28; 4.20 9.44 26.28; 2.78 12.62 26.28; 1.90 8.52 25.00; 0.74 11.70 25.00; 2.90 10.63 24.14; 4.07 7.45 24.13; 4.29 11.92 22.86; 2.66 8.74 22.85; 0.58 9.70 22.86; 2.03 6.53 22.88; 4.00 7.39 21.55; 2.88 10.62 21.58; 0.73 11.70 20.74; 1.81 8.50 20.72; 0.48 7.16 19.46; 2.04 10.41 19.41; 4.03 9.43 19.45; 2.82 12.60 19.52; 1.56 8.55 18.21; 0.74 11.89 18.20; 2.72 8.54 6.28; 0.56 8.50 6.00; 0.72 6.39 6.34; 2.78 10.64 8.02; 2.85 8.51 8.27; 0.64 8.52 8.16; 0.63 10.66 10.11; 2.79 10.65 10.13; 2.77 8.52 10.37; 0.59 8.52 11.94; 0.66 10.65 12.19; 2.85 6.36 12.21; 2.79 8.51 14.09; 0.64 8.51 14.01; 0.77 6.40 14.32; 2.95 10.62 15.89; 3.15 8.54 16.17; 1.00 8.53 16.04; 2.72 4.30 6.28; 0.56 4.26 6.00; 0.72 2.14 6.34; 2.78 6.40 8.02; 2.85 4.27 8.27; 0.64 4.27 8.16; 0.63 6.37 10.14; 2.80 6.39 10.13; 2.77 4.27 10.37; 0.59 4.26 12.00; 0.67 6.38 12.22; 2.85 2.17 12.21; 2.81 4.24 14.28; 0.66 4.25 14.10; 0.74 2.15 14.43; 2.94 6.43 15.92; 2.91 4.32 16.46; 0.77 4.44 16.13; 2.72 0.05 6.28; 0.56 0.01 6.00; 0.72 10.64 6.34; 2.78 2.15 8.02; 2.85 0.02 8.27; 0.64 0.02 8.16; 0.63 2.16 10.18; 2.80 2.15 10.13; 2.77 0.04 10.37; 0.59 0.04 11.98; 0.67 2.16 12.29; 2.85 10.65 12.20; 2.81 0.06 14.17; 0.66 0.06 14.04; 0.79 10.63 14.29; 2.82 2.12 16.05; 2.95 12.72 16.29; 0.80 12.61 16.07"}, "run_times": ["structure search with the learned potential PET-MAD and D3 (182 atoms): 608 s on 16 vCPUs (AMD EPYC).", "r²SCAN+rVV10 relaxation of the stack in our DFT code (182 atoms): 865 s on 32 vCPUs (AMD EPYC).", "r²SCAN+rVV10 gating of the stack with frozen ions in our DFT code (182 atoms): 622 s on 32 vCPUs (AMD EPYC).", "r²SCAN+rVV10 gating of the stack with relaxed ions in our DFT code (182 atoms): 2,314 s on 60 vCPUs (Intel Xeon).", "r²SCAN+rVV10 dielectric response of the bulk crystal in our DFT code (16 atoms): 50 s on 16 vCPUs (AMD EPYC)."]}